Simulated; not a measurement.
{"formula": "Cu2HgSnTe2Se2", "space_group": "C2", "property": "point defect", "of": {"defect": "La on Hg's site"}, "method": {"name": "HSE06 supercell at one k-point, with the atoms held where r²SCAN+rVV10 left them after a search in PBEsol, and corrected for its size", "program": "VASP 6.6.1, with our DFT code for the band gap and the permittivities, and pydefect 0.10.1 for the correction", "known_error": "Twenty donors' levels were 0.13 eV from measured ones on average, but the eight deeper than 0.1 eV were 0.3 off and the worst 1.2; those tests had no host whose gap r²SCAN closes."}, "notes": ["Charges from +1 to −1 were calculated, in a supercell of 48 atoms whose images lie 11.2 Å apart. There, at one mean-value k-point, away from Γ, VASP relaxed twelve defect structures with PBEsol, and then, with r²SCAN+rVV10, the best at each charge that the defect held. A relaxation stops, often at its first step in the second functional, once it is predicted to gain under 4 meV more in the first or 8 meV in the second, and that gain is counted. One that runs out of steps may have up to 50 meV left. The size correction (after Kumagai and Oba) uses a static permittivity of 17 to 20 by axis, from our DFT code's perturbation theory with r²SCAN. That functional gives this crystal next to no gap, so the permittivity is a rough one, from a coarse k-mesh that avoids the points of high symmetry.", "Where La has a partly filled d or f shell, its levels are less sure, since its structures and spins come from semilocal functionals, and a hybrid too can misplace such a shell.", "A shallow level's depth isn't the hybrid's own, since the model takes its mass and permittivity from the study in r²SCAN.", "The remaining notes are on the crystal's structure and ground state.", "r²SCAN+rVV10 puts Cu's and Ag's filled d levels too high, so such a compound's gap is typically 0.6 to 1.1 eV too narrow, and can close."], "caution": "Some of these results are doubtful; see the notes after them.", "structure": {"cell": {"a": 13.254, "b": 6.028, "c": 6.018, "beta": 116.4}, "sites": [["Cu", "4c", 0.2499, 0, 0.2766], ["Hg", "2a", 0, 0.4976, 0], ["Sn", "2b", 0, 0.0284, 0.5], ["Te", "4c", 0.1451, 0.7609, 0.8873], ["Se", "4c", 0.14, 0.2514, 0.3918]], "relaxed_in": "r²SCAN+rVV10", "starting_structure": "a calculated one from the Open Quantum Materials Database"}, "values": {"host_band_gap_eV": 0.37, "stable_charges": [1, 0], "transition_levels": [{"charges": "+1/0", "above_valence_band_eV": 0.37, "below_conduction_band_eV": 0.0, "kind": "shallow donor"}]}, "ground_state": {"method": "r²SCAN+rVV10", "program": "our DFT code", "energy_above_hull_meV_per_atom": 23, "magnetic_order": "none"}, "notes_on_the_results": {"notes": ["VASP then ran HSE06 on three of the defect's structures and on the perfect cell, with the atoms held. Those are the states that were stable in r²SCAN or might become so, with any other spin that lay lowest in PBEsol but that neither of the two could hold, and the hybrid hasn't tested any other charge. The valence-band top is the perfect cell's highest level, moved by r²SCAN's step from its k-point to the true top, and the gap of 0.4 eV is HSE06's by our DFT code. Spin–orbit coupling is left out, and may narrow that gap by up to a few tenths of an eV.", "As the Fermi level rises through the gap, the defect's charge goes from +1 to 0. (+1/0) is shallow: no deeper state of its electron was found, and a hydrogen-like model with a calculated band mass of 0.098 free-electron masses binds it by under 0.01 eV. No negative state was found to be stable in the gap.", "Counting from the valence-band top, the study from r²SCAN+rVV10's energies, in the same gap, has (+1/0) shallow, under 0.01 eV from the conduction-band bottom by a hydrogen-like model.", "At a charge of +1, it has 2 Se at 2.84 to 2.91 Å, 3 Te at 3.06 to 3.59 Å and 2 Cu at 3.22 to 3.38 Å, where Hg had 2 Se at 2.70 Å and 2 Te at 2.80 Å, and lies 1.3 Å off the site.", "With so narrow a gap in r²SCAN the bands are far from parabolic, so the band mass is rough, and so is a shallow level's depth. Only the nearest neighbours are listed, so longer bonds may be left out.", "In r²SCAN+rVV10 the crystal's bands meet or nearly do, so its step to the valence-band top is rough."]}, "run_times": {"this_property": ["Our DFT code, r²SCAN single point, 2 runs (8 atoms): 18 s (50 k-points) and 82 s (432 k-points) on 4 vCPUs (Intel Xeon Platinum 8488C).", "Our DFT code, r²SCAN single point with band energies, 3 runs (8 atoms): from 15 s (5×5×5 k-mesh, bands at 4 k-points) to 2.2 min (200 k-points, bands at 296 k-points) on 4 vCPUs (Intel Xeon), summing to 2.8 min.", "Our DFT code, r²SCAN single point with band energies (8 atoms, 200 k-points, bands at 10 k-points): 6 s on 16 vCPUs (AMD EPYC).", "Our DFT code, HSE06 single point with band energies, 3 runs (8 atoms, 75 k-points): from 2.5 min (bands at 2 k-points) to 3.4 min (bands at 5 k-points) on 16 vCPUs (AMD EPYC), summing to 8.8 min.", "Our DFT code, HSE06 single point (8 atoms, 75 k-points): 73 s on 16 vCPUs (AMD EPYC).", "Our DFT code, r²SCAN DFPT permittivity and Born charges with their ground state (8 atoms, 42 k-points): 3.0 min on 16 vCPUs (AMD EPYC).", "Our DFT code, r²SCAN DFPT Γ-point phonons with their ground state (8 atoms, 42 k-points): 78 min on 4 vCPUs (Intel Xeon 6975P-C).", "pydefect, finite-size charge corrections, 11 runs: 2 to 3 s each on 4 vCPUs (AMD EPYC), summing to 26 s.", "Its runs, timed or not, include those on the perfect crystal, and the semilocal search for the defect's structures."]}}